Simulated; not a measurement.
{"formula": "KBeAsO4", "space_group": "I-4", "property": "electric field gradients and quadrupole couplings", "method": {"name": "r²SCAN", "program": "dft", "known_error": "In our tests on 74 crystals, 83 quadrupole couplings of various elements lay typically 10% from the measured ones, and within 25% four times in five, though small ones can be far off."}, "notes": ["The gradients are for atoms at rest. Vzz is the tensor's principal value of largest size. A coupling is the size of eQVzz/h, for the isotope's tabulated quadrupole moment Q (Stone, IAEA, INDC(NDS)-0833, 2021).", "The remaining notes are on the crystal's structure and ground state.", "The gap in r²SCAN is typically 20 to 30% too narrow, by our tests."], "caution": "The crystal's structure or ground state is in some doubt; see the notes after the results.", "structure": {"cell": {"a": 5.197, "c": 7.205}, "sites": [["K", "2a", 0, 0, 0], ["Be", "2c", 0, 0.5, 0.25], ["As", "2b", 0, 0, 0.5], ["O", "8g", 0.0956, 0.2487, 0.3675]], "relaxed_in": "r²SCAN", "starting_structure": "a calculated one from the Alexandria database"}, "values": {"sites": {"K": {"Vzz_1e21_V_per_m2": 1.02, "asymmetry": 0.0, "isotope": "39K", "quadrupole_coupling_size_MHz": 1.48, "highest_NQR_line_MHz": 0.742}, "Be": {"Vzz_1e21_V_per_m2": 0.079, "asymmetry": 0.0, "isotope": "9Be", "quadrupole_coupling_size_MHz": 0.101, "highest_NQR_line_MHz": 0.05}, "As": {"Vzz_1e21_V_per_m2": 0.154, "asymmetry": 0.0, "Vzz_axis": "along c", "isotope": "75As", "quadrupole_coupling_size_MHz": 1.15, "highest_NQR_line_MHz": 0.577}, "O": {"Vzz_1e21_V_per_m2": 13.5, "asymmetry": 0.07, "isotope": "17O", "quadrupole_coupling_size_MHz": 8.33, "highest_NQR_line_MHz": 2.5}}}, "ground_state": {"method": "r²SCAN", "program": "dft", "energy_above_hull_meV_per_atom": 14, "magnetic_order": "none"}, "notes_on_the_results": {"notes": ["By Löwdin's projections, As's p orbital along the axis of Vzz holds 0.67 electrons, and the two across it 0.66 each on average. These counts move charge from anions to cations, so they compare only between sites with like neighbours, and to about 0.03 electron. In our tests an imbalance of under 0.2 electron followed the gradient poorly.", "The remaining notes are on the crystal's structure and ground state.", "The crystal lies 14 meV per atom above another structure of this formula, one built by analogy with a form of KBePO₄, in space group Pna2_1."]}, "run_times": {"this_property": ["r²SCAN single point with electric field gradients (7 atoms, 7×7×7 k-mesh): 9 s on 4 vCPUs (Intel Xeon).", "r²SCAN single point (7 atoms, 7×7×7 k-mesh): 13 s on 4 vCPUs (Intel Xeon).", "Together these used 88 vCPU-seconds."]}}